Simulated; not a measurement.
{"formula": "Sr2Pd4ZnSi3", "space_group": "P-4m2", "property": "phonon-limited electrical resistivity", "method": {"name": "Harmonic phonons and their coupling to the electrons by linear response in r²SCAN, without spin–orbit coupling, and then the Boltzmann equation, whose result our own script scales to the converged plasma energy", "program": "dft", "known_error": "In our tests it gave 0.35 to 1.6 times the measured resistivities of 37 compounds, and typically 0.85 times."}, "notes": ["The mesh of phonons stands for a supercell 12 Å wide. The electrons' smearing of 0.4 eV, with which the phonons were calculated, can hide a weak charge-density wave. For the sums over the Fermi surface, the phonons and their coupling were interpolated onto a much denser mesh.", "The resistivity that is given without an axis is the inverse of the conductivity's mean over directions, the mean free path is a mean too, and the plasma energy a root mean square.", "Spin fluctuations are left out, and if they are strong here they would add to the resistivity.", "In our tests on 20 superconductors, λ in r²SCAN was typically 1.5 times the value inferred from experiment."], "caution": "Some of these results are doubtful; see the notes after them.", "values": {"resistivity_300K_microohm_cm": 40, "resistivity_by_axis_300K_microohm_cm": {"a": 35, "c": 56}, "resistivity_rise_300K_percent_per_K": 0.35, "resistivity_77K_microohm_cm": 7.7, "resistivity_of_8nm_wire_along_best_of_three_axes_300K_microohm_cm": 48, "current_weighted_mean_free_path_300K_nm": 4.2, "drude_lifetime_300K_fs": 5.7, "electronic_thermal_conductivity_by_wiedemann_franz_300K_W_per_m_K": 18, "plasma_energy_eV": 4.7, "plasma_energy_by_axis_eV": {"a": 5.1, "c": 3.6}, "root_mean_square_fermi_speed_1e6_m_per_s": 0.57, "states_of_both_spins_at_fermi_level_per_eV_per_atom": 0.48, "electron_phonon_coupling_lambda": 0.68, "transport_electron_phonon_coupling": 0.75, "phonon_energy_below_which_half_of_the_transport_coupling_lies_meV": 9.0, "phonon_energy_below_which_half_of_the_resistivity_at_77K_lies_meV": 7.4}, "structure": {"cell": {"a": 4.358, "c": 9.869}, "sites": [["Sr", "2g", 0, 0.5, 0.2522], ["Pd", "1a", 0, 0, 0], ["Pd", "1b", 0.5, 0.5, 0], ["Pd", "2g", 0, 0.5, 0.6304], ["Zn", "1c", 0.5, 0.5, 0.5], ["Si", "1d", 0, 0, 0.5], ["Si", "2g", 0, 0.5, 0.8798]], "relaxed_in": "r²SCAN", "starting_structure": "a calculated one from the Alexandria database"}, "ground_state": {"method": "r²SCAN", "program": "dft", "energy_above_hull_meV_per_atom": 17, "magnetic_order": "none"}, "notes_on_the_results": {"notes": ["In μΩ cm, the resistivity is 1207 times the transport coupling, λ_tr, over the square of the plasma energy in eV, times 0.97 for how fully 300 K excites the phonons, and times 0.98 for the rest: the current favours the states that scatter least, and the bands change within kT of the Fermi level. The rise with temperature and the value at 77 K are by Ziman's formula, which at 77 K lay 10 to 80% above the full Boltzmann equation in our tests.", "The wire is a square one along a, the best of three directions at right angles, whose walls scatter every electron diffusely. Wires in other directions may differ: in our two tests on cubic metals, they gave up to 7% more in NiAl, and about twice as much in ReO₃.", "The mean free path isn't scaled to the converged plasma energy, and its convergence with the mesh for the Fermi surface wasn't checked. With an eighth of the points on the mesh for the Fermi surface, the resistivity comes out within 1%, and the wire's differs by under 1%. The full mesh's density of states is within 3% of the converged one. The phonons' own mesh wasn't refined. At q = (0, 0, 0.5), q = (0.5, 0, 0.5) and q = (0.5, 0.5, 0.5) in the reciprocal axes of the cell that is given, where a distortion would double the primitive cell, the phonons are merely interpolated, so an instability there could be missed."]}, "run_times": {"this_property": ["r²SCAN single point, 2 runs (10 atoms): 9 s (64 k-points) and 27 s (486 k-points) on 4 vCPUs (Intel Xeon).", "r²SCAN relaxation (10 atoms, 196 k-points, 4 steps): 25 s on 4 vCPUs (Intel Xeon).", "r²SCAN relaxation (10 atoms, 486 k-points, 5 steps): 18 s on 16 vCPUs (Intel Xeon).", "r²SCAN DFPT electron–phonon coupling with its ground state, Boltzmann resistivity and Eliashberg equations (10 atoms, 216 k-points, 8-point q-mesh, 4,096-point fine k- and q-mesh): 23 min on 60 vCPUs (Intel Xeon).", "Together these used 23 vCPU-hours."]}}